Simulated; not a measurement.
{"formula": "Bi2CdS4", "space_group": "C2/m", "property": "relaxed structure and ground state", "method": {"name": "LDA", "program": "dft", "in_general": "The crystal is relaxed with density functional theory in a plane-wave PAW code, using LDA, the local density approximation, with spin. DFT starts from a learned potential's guess (PET-MAD or PET-OMat) where that lies near the starting structure, and from the starting structure too where the guess goes far. A few collinear magnetic orders are tried wherever a moment survives, and the relaxation keeps the starting symmetry unless such an order lowers it. All this is at 0 K, for perfectly ordered crystals, without zero-point energy, spin–orbit coupling, a Hubbard U or long-range dispersion forces.", "caveats": ["Spin–orbit coupling, which is left out, may narrow or close this gap. In our tests on 266 insulators with bismuth, pooled over methods from PBE and r²SCAN to hybrids and G₀W₀, it took 0.45 eV off the gap in the median, and up to 1.7.", "Its PAW files were made for PBE, and in tests two programs' LDA formation energies typically differed by 0.01 eV per atom, and by 0.02 in oxides."]}, "values": {"volume_Å3_per_atom": 23.1, "density_g_per_cm3": 6.76, "formation_energy_eV_per_atom": -0.463, "band_gap_eV": 1.11, "least_direct_gap_eV": 1.26, "magnetic_order": "none"}, "structure": {"cell": {"a": 12.829, "b": 3.926, "c": 14.351, "beta": 116.52}, "sites": [["Bi", "4i", 0.212, 0, 0.3667], ["Bi", "4i", 0.3454, 0, 0.145], ["Cd", "2a", 0, 0, 0], ["Cd", "2c", 0, 0, 0.5], ["S", "4i", 0.0055, 0, 0.1764], ["S", "4i", 0.1752, 0, 0.6845], ["S", "4i", 0.3345, 0, 0.9564], ["S", "4i", 0.3964, 0, 0.5601]], "relaxed_in": "LDA", "starting_structure": "a calculated one from the Open Quantum Materials Database", "before_relaxation": {"space_group": "C2/m", "cell": {"a": 13.383, "b": 4.022, "c": 14.665, "beta": 116.51}, "sites": [["Bi", "4i", 0.2178, 0, 0.3686], ["Bi", "4i", 0.3482, 0, 0.1395], ["Cd", "2a", 0, 0, 0], ["Cd", "2c", 0, 0, 0.5], ["S", "4i", 0.0026, 0, 0.1753], ["S", "4i", 0.1722, 0, 0.6798], ["S", "4i", 0.332, 0, 0.9537], ["S", "4i", 0.389, 0, 0.5576]]}}, "notes_on_the_results": {"notes": ["Relaxed Bi₂CdS₄: space group C2/m, 14 atoms in the primitive cell, 23.10 Å³ per atom, 6.76 g/cm³", "Neighbours: Bi1 has 6 S (3 at 2.73, 1 at 2.83 and 2 at 2.86 Å) [BiS₆ octahedron, angles 87 to 97°]. Bi2 has 7 S (5 at 2.65 to 2.88 and 2 at 3.24 Å). Cd1 and Cd2 have 6 S at 2.50 to 2.75 Å [CdS₆ octahedron, angles 84 to 96°]. S1 has 1 Cd at 2.50 Å and 3 Bi (2 at 2.73 and 1 at 2.83 Å). S2 has 1 Cd at 2.60 Å and 4 Bi (2 at 2.73 and 2 at 3.24 Å). S3 and S4 have 3 Bi at 2.65 to 2.88 Å and 2 Cd at 2.72 to 2.75 Å. The shortest Bi–Cd distance is 3.85 Å, Bi–Bi 3.93 Å and Cd–Cd 3.93 Å.", "Formation energy: −0.463 eV per atom, from rhombohedral Bi (space group R-3m), hcp Cd (space group P6_3/mmc) and orthorhombic S₈ (space group Fddd).", "Magnetism: no moments survive from a start with parallel spins.", "Band gap (LDA): 1.11 eV, indirect, from a point near k = (0, 0.33, 0) to a point near k = (0.67, 0, 0.04). The least direct gap is 1.26 eV, at a point near k = (0.69, 0, −0.05). Spin–orbit coupling, which is left out, may narrow or close this gap. In our tests on 266 insulators with bismuth, pooled over methods from PBE and r²SCAN to hybrids and G₀W₀, it took 0.45 eV off the gap in the median, and up to 1.7. Here k is in the reciprocal axes of the conventional cell."]}, "run_times": {"this_calculation": ["The learned potential PET-MAD, first guess at the structure, which DFT may not use (14 atoms): 14 s on 4 vCPUs (AMD EPYC).", "LDA single point, 2 runs (14 atoms): 8 s (36 k-points, spin-polarised) and 23 s (144 k-points) on 4 vCPUs.", "LDA relaxation (14 atoms, 36 k-points, 9 steps): 26 s on 4 vCPUs (Intel Xeon).", "LDA single point with band energies (14 atoms, 36 k-points, bands at 100 k-points): 6 s on 16 vCPUs (AMD EPYC).", "LDA single point with band energies, 2 runs (14 atoms, 36 k-points): 6 s (bands at 10 k-points) and 11 s (bands at 58 k-points) on 4 vCPUs (AMD EPYC).", "Together these used 7.5 vCPU-minutes."]}}